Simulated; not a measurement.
{"formula": "ZrGeTeSe3", "space_group": "Cmc2_1", "property": "Seebeck coefficient against doping and temperature", "of": {"carriers": "electrons"}, "method": {"name": "Boltzmann equation at a constant relaxation time, on HSE06's bands with spin–orbit coupling, as our own script fitted them to its levels and r²SCAN's", "program": "The DFT code and BoltzTraP2 26.3.1", "known_error": "In our tests on 16 doped crystals with gaps under 1 eV in r²SCAN, it missed 66 measured coefficients by 20 μV/K in the median, and nine in ten by under 70. Our checks add no k-points between the lines that a note describes, so a value can occasionally be off by several times what they show, above all where many bands cross near an edge, as in a supercell."}, "notes": ["Each mass is that of one parabolic band with as many electrons and the same conductivity or Seebeck coefficient. Those are of the electrons alone, and count the undoped crystal's own among them.", "The values without an axis are for grains of all orientations side by side.", "While one sign of carrier conducts, the coefficient depends on how the relaxation time changes with energy, and not on its length. The second set of values has scattering in proportion to the density of states, which in doped crystals missed measurements by more, nearly always falling short, and sometimes had the wrong sign.", "Doping only moves the Fermi level in the static crystal's bands, which is crude at 10²¹ per cm³. Phonon drag and polarons are left out, and whether the crystal can be so doped or so heated isn't calculated.", "The remaining notes are on the crystal's structure and ground state.", "Without spin–orbit coupling, a narrow gap in r²SCAN+rVV10 of a compound of Sb, Te, Hg or Tl can be too wide as well as too narrow."], "caution": "Some of these results are doubtful; see the notes after them.", "values": {"net_doping_per_cm3": [1e+18, 1e+19, 1e+20, 1e+21], "seebeck_coefficient_microvolt_per_K": {"300 K": [-479, -284, -123, -30], "600 K": [-586, -390, -205, -62], "900 K": [-468, -445, -255, -90]}, "seebeck_coefficient_with_scattering_by_density_of_states_microvolt_per_K": {"300 K": [-424, -228, -57, -10], "600 K": [-510, -314, -132, -28], "900 K": [-226, -368, -185, -46]}, "seebeck_coefficient_by_axis_microvolt_per_K": {"a": {"300 K": [-483, -289, -132, -39], "600 K": [-602, -406, -223, -76], "900 K": [-574, -466, -274, -103]}, "b": {"300 K": [-474, -279, -115, -9], "600 K": [-568, -372, -185, -31], "900 K": [-349, -417, -227, -58]}, "c": {"300 K": [-476, -280, -114, -12], "600 K": [-569, -372, -185, -34], "900 K": [-352, -418, -229, -64]}}, "conductivity_over_relaxation_time_1e18_per_ohm_m_s": {"300 K": [0.054, 0.54, 4.9, 32], "600 K": [0.046, 0.46, 4.3, 30], "900 K": [0.05, 0.39, 3.7, 27]}, "conductivity_over_relaxation_time_by_axis_1e18_per_ohm_m_s": {"a": {"300 K": [0.077, 0.77, 7.3, 62], "600 K": [0.071, 0.71, 6.9, 60], "900 K": [0.079, 0.66, 6.5, 56]}, "b": {"300 K": [0.031, 0.31, 2.8, 12], "600 K": [0.025, 0.24, 2.2, 11], "900 K": [0.026, 0.19, 1.7, 9.6]}, "c": {"300 K": [0.054, 0.53, 4.8, 21], "600 K": [0.042, 0.42, 3.8, 19], "900 K": [0.045, 0.32, 3.0, 17]}}, "undoped_seebeck_coefficient_microvolt_per_K": {"600 K": 22, "900 K": 23}, "undoped_seebeck_coefficient_with_scattering_by_density_of_states_microvolt_per_K": {"600 K": 382, "900 K": 289}, "undoped_seebeck_coefficient_by_axis_microvolt_per_K": {"a": {"600 K": -388, "900 K": -259}, "b": {"600 K": 234, "900 K": 205}, "c": {"600 K": 248, "900 K": 198}}, "undoped_conductivity_over_relaxation_time_1e18_per_ohm_m_s": {"600 K": 0.0012, "900 K": 0.033}, "undoped_conductivity_over_relaxation_time_by_axis_1e18_per_ohm_m_s": {"a": {"600 K": 0.0012, "900 K": 0.038}, "b": {"600 K": 0.00081, "900 K": 0.022}, "c": {"600 K": 0.0014, "900 K": 0.038}}, "undoped_carriers_of_each_sign_per_cm3": {"600 K": 1.2e+16, "900 K": 3.8e+17}, "fermi_level_above_the_conduction_band_bottom_eV": {"300 K": [-0.08, -0.02, 0.07, 0.28], "600 K": [-0.22, -0.1, 0.04, 0.27], "900 K": [-0.38, -0.21, -0.02, 0.25]}, "conductivity_mass_in_electron_masses": {"300 K": [0.52, 0.52, 0.57, 0.89], "600 K": [0.61, 0.62, 0.66, 0.95], "900 K": [0.72, 0.73, 0.76, 1.0]}, "seebeck_mass_in_electron_masses": {"300 K": [0.89, 0.9, 1.0, 0.99], "600 K": [1.0, 1.0, 1.1, 1.0], "900 K": [1.1, 1.1, 1.1, 1.1]}, "highest_power_factor_over_relaxation_time_1e10_W_per_m_K2_s": {"300 K": 7.9, "600 K": 20, "900 K": 30}, "doping_at_that_power_factor_per_cm3": {"300 K": 2e+20, "600 K": 2e+20, "900 K": 3e+20}, "seebeck_coefficient_at_that_power_factor_microvolt_per_K": {"300 K": -90, "600 K": -147, "900 K": -164}, "with_a_coefficient_of_at_least_100_microvolt_per_K": {"highest_power_factor_over_relaxation_time_1e10_W_per_m_K2_s": {"300 K": 7.9}, "doping_at_that_power_factor_per_cm3": {"300 K": 2e+20}, "seebeck_coefficient_at_that_power_factor_microvolt_per_K": {"300 K": -101}}, "gap_of_these_bands_eV": 0.86}, "structure": {"cell": {"a": 3.809, "b": 15.525, "c": 10.478}, "sites": [["Zr", "4a", 0, 0.1543, 0], ["Ge", "4a", 0, 0.2779, 0.2011], ["Te", "4a", 0, 0.4029, 0.6996], ["Se", "4a", 0, 0.1207, 0.7329], ["Se", "4a", 0, 0.2275, 0.4256], ["Se", "4a", 0, 0.4737, 0.4807]], "relaxed_in": "r²SCAN+rVV10", "starting_structure": "a calculated one from the Open Quantum Materials Database"}, "ground_state": {"method": "r²SCAN+rVV10", "program": "dft", "energy_above_hull_meV_per_atom": 15, "magnetic_order": "none"}, "notes_on_the_results": {"notes": ["The bands are r²SCAN's, corrected by a fit to HSE06's own levels at 39 k-points. Near the edges the fit misses a point that is left out of it by about 2 meV, on average.", "The bands have a gap of 0.86 eV, against a gap of 0.56 eV in r²SCAN with spin–orbit coupling.", "Within 0.3 eV of their bottom, the conduction bands have minima at the zone-boundary point k = (0, 0, 0.5) (one valley, shared by 2 bands) and at the zone-boundary point k = (0, 1, 0) (one valley, 0.10 eV higher). Here k is in the reciprocal axes of the conventional cell. Valleys with a barrier of under 15 meV between them count as one. Where two bands cross, the interpolation can make the crossing look like a valley.", "The sums count the calculated bands' states within 1.2 eV of the band edges, with BoltzTraP2's limit on the Fermi function's argument (fd._FD_XMAX) set to 60. For the second set, our script finds the mean squared velocity at each energy in bins of 0.005 meV, on up to eight randomly shifted k-meshes.", "BoltzTraP2 interpolated the bands from 350 k-points that symmetry leaves distinct, and misses further points near the edges by about 1 meV. The crystal's lattice planes lie up to 10.5 Å apart, so each k-point near a band edge was put on a line of 12 across the zone, at right angles to those planes. As a check, the sums were repeated with lines of half as many, and with a Fourier series that is smoother from one line to the next, each time with other random shifts. That changes the given tables of Seebeck coefficients and conductivities by 2% or less, with a coefficient's size taken as at least 86 μV/K and at most 500.", "The undoped crystal's own electrons and holes change the coefficient by 10 μV/K or more up to 10¹⁸ per cm³ at 900 K, and the second set's often at heavier doping and lower temperature too. Those values hang on the gap, and on giving electrons and holes the same relaxation time.", "The undoped values hang on the gap, and the coefficient above all on the assumption that electrons and holes have the same relaxation time. At 600 K they hold only for a perfect crystal, since a real one's defects can outnumber so few carriers. At 300 K so few carriers cross the gap that they aren't given.", "The highest power factor is sought among the dopings of 10¹⁷ to 10²¹ per cm³ that give the coefficient the carriers' own sign, and leave the Fermi level within 0.5 eV of the gap. At 300 K its coefficient is under 100 μV/K in size, so the carriers' own conduction of heat would leave a poor thermoelectric."]}, "run_times": {"this_property": ["r²SCAN single point, 2 runs (12 atoms): 15 s (48 k-points) and 26 s (120 k-points) on 4 vCPUs (AMD EPYC).", "r²SCAN single point with band energies (12 atoms, 80 k-points, bands at 100 k-points): 24 s on 16 vCPUs (AMD EPYC).", "r²SCAN single point with band energies, 2 runs (12 atoms, 80 k-points): 22 s (bands at 8 k-points) and 22 s (bands at 7 k-points) on 4 vCPUs (AMD EPYC).", "r²SCAN+SOC single point with band energies, 6 runs (12 atoms, 81 k-points): from 35 s (bands at 7 k-points) to 2.5 min (bands at 82 k-points) on 16 vCPUs (Intel Xeon), summing to 6.8 min.", "Gaussian-process model of a hybrid's correction to the bands, 3 runs: 1 to 2 s each on 4 vCPUs (Intel Xeon), summing to 5 s.", "HSE06+SOC single point with band energies, 4 runs (12 atoms, 20 k-points, light settings): from 1.9 min (bands at 6 k-points) to 4.3 min (bands at 9 k-points) on 32 vCPUs (Intel Xeon), summing to 12 min.", "r²SCAN+SOC single point with band energies, 3 runs (12 atoms, 81 k-points, bands at 66 k-points): 92 s to 2.3 min each on 16 vCPUs (Intel Xeon), summing to 5.5 min.", "BoltzTraP2, band interpolation and Boltzmann transport, 3 runs (12 atoms, 18 bands): from 12 s (350 irreducible k-points) to 18 s (293 irreducible k-points) on 4 vCPUs (AMD EPYC), summing to 47 s.", "BoltzTraP2, band interpolation and search for valleys (12 atoms, 18 bands, 158 irreducible k-points): 3 s on 4 vCPUs (AMD EPYC).", "Together these used 10 vCPU-hours."]}}